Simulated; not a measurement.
{"material": "amorphous SiO₂/largely crystalline HfO₂ with an oxide layer of Te", "family": "dipole layers between amorphous silica and largely crystalline hafnia", "design": {"dopant": "Te", "codopant": null, "share": 50}, "added_cations_1e14_per_cm2": {"Te": 7.26}, "method": "Learned potentials made this structure. NEP89 quenched the two films, and PET-MAD relaxed them, and then, with every mass set to 25 u, melted the middle of the stack at 5000 K, held it at 3200 K for 4.5 ps, cooled it to 1400 K in 9 ps and then to 100 K, and relaxed it. r²SCAN at 500 eV (PAW, Γ point, dipole correction) then relaxed it for up to 12 steps, towards 0.12 eV/Å. Atoms tagged 0 stayed where the potentials put them, and those tagged 2 moved as one body. The undoped stacks' and crystalline oxides' values were calculated beforehand in the DFT code, with the same PAW files. A threshold shift is the vacuum step of a blank, which is the same stack with a layer of HfO₂, less this stack's.", "check_against_measurements": "This method missed its check: for six elements, differences between mean shifts were 0.32 V off, where 0.25 was allowed and predicting no change gives 0.44. That supports a large change's direction, and not its size. The other quantities are unchecked. No measured shift was compared for Te.", "limits": "There is no silicon channel, gate metal or fixed charge, and the layer was put at the interface by hand. The potentials have no explicit long-range electrostatics. PET-MAD's energies favour large dipoles more than r²SCAN's do, so it probably exaggerates differences between layers. The slab's free faces can set its gap. The melt's height is fixed by an assumed volume for each oxide, which the added thickness mostly repeats.", "note": "This is one small glass. Its step scatters from glass to glass by 0.6 to 1.2 V, depending on the layer, so only the mean of many is a prediction. A state's shares are as the DFT code divides it among the atoms, and another division would give other shares.", "zero_of_the_shifts": "The blank only adds HfO₂ to HfO₂, which should shift nothing, yet its vacuum step lies 0.26 ± 0.05 V from that of the stack with no layer, for an unknown cause. So the zero of these shifts is unsure by about that much, and those from the blank were mostly more negative than the measured ones.", "threshold_shift_of_all_cells_V": {"mean": -0.907, "standard_error": 0.072, "cells": 128, "mean_from_the_stack_with_no_layer": -0.642}, "r2SCAN": {"vacuum_step_hafnia_less_silica_eV": -1.16, "slab_gap_eV": 2.287, "highest_filled_state_shares": {"O": 0.96, "Si": 0.03, "Hf": 0.0, "Te": 0.0}, "lowest_empty_state_shares": {"O": 0.42, "Si": 0.01, "Hf": 0.01, "Te": 0.56}, "threshold_shift_V": -0.107, "largest_force_left_eV_per_angstrom": 0.087, "dopants": {"Te": {"effective_coordination_number": 3.22, "oxygen_bond_angstrom": 1.921, "share_of_its_oxygens_on_Si": 0.15, "share_of_its_oxygens_on_Hf": 0.5}}, "Si_O_Si_bridges": 47, "oxygens_on_one_Si": 3, "O_O_bonds": 0}, "structure_from_the_learned_potentials": {"cell_angstrom": [10.5, 10.5, 30.0], "elements": "O O Si O O O O O O Si Si O Si Si Si O O O Si O O O Si O O O Si Si O O Si O O O Si O Si O O Si O O O O O Si O Si O Si Si O O Si Si Si O O O O O Si O O O O Si Si O O O O Hf O O Hf Hf O O Hf O O O Hf O O O O O O O O O Hf O O O Hf Hf O O Hf O Hf O O Hf O Hf O Hf O O O Hf O Hf Hf O O O O O Hf Hf O Hf Hf Hf Hf O O O O O O Hf O O O O Hf O O O O Te O O Te O O O Te Te O Te O Te O O O Te O Te O O O", "tags": "011110111000001011111011111000010110111000100010011000110110111011010101211221211111222112112222112221111222212121111222221121121111112211222222111111111111111111111111", "positions_angstrom": [[4.499, 5.243, 8.028], [1.79, 2.407, 9.82], [4.78, 4.636, 11.868], [7.087, 9.544, 11.214], [1.895, 8.339, 11.294], [5.368, 9.921, 7.857], [6.04, 5.193, 12.935], [8.898, 0.418, 9.837], [10.35, 6.829, 10.264], [0.792, 3.009, 8.678], [7.914, 2.068, 6.404], [8.447, 5.785, 8.537], [2.76, 0.124, 5.663], [0.438, 2.083, 5.893], [8.767, 6.738, 9.784], [2.792, 8.955, 5.25], [0.58, 8.712, 15.096], [8.398, 8.281, 9.372], [10.173, 5.889, 13.644], [7.912, 6.265, 11.071], [9.779, 9.103, 11.441], [0.823, 3.657, 5.509], [3.081, 9.443, 11.136], [6.239, 3.795, 9.452], [2.54, 6.75, 15.04], [5.989, 1.221, 9.856], [1.61, 1.764, 11.309], [3.788, 9.513, 8.051], [1.086, 4.467, 7.959], [6.609, 2.054, 5.399], [2.963, 7.455, 6.081], [5.254, 5.85, 10.714], [4.731, 3.863, 5.773], [7.937, 2.478, 11.119], [4.897, 4.773, 9.511], [4.02, 1.155, 5.245], [2.118, 4.07, 13.304], [0.181, 7.208, 12.888], [4.466, 9.082, 11.961], [8.201, 5.135, 7.08], [9.337, 1.757, 5.65], [6.716, 5.608, 6.511], [10.496, 1.587, 11.532], [8.079, 3.522, 7.108], [2.84, 0.066, 7.283], [6.01, 0.874, 8.273], [3.805, 4.059, 10.461], [5.057, 2.26, 5.931], [9.622, 5.495, 6.31], [9.283, 1.869, 10.471], [6.396, 2.637, 10.594], [3.342, 8.028, 7.558], [1.396, 0.926, 5.203], [5.08, 5.308, 6.498], [0.349, 7.87, 11.432], [7.255, 6.179, 12.557], [7.493, 1.018, 7.594], [2.437, 0.38, 11.546], [7.326, 6.013, 16.131], [1.676, 6.366, 6.098], [3.476, 4.883, 12.886], [6.068, 9.055, 12.368], [9.828, 2.969, 9.406], [4.261, 6.503, 5.7], [3.505, 9.564, 9.613], [8.569, 5.713, 13.463], [0.707, 5.04, 6.447], [8.524, 9.481, 10.46], [0.707, 1.94, 7.475], [2.146, 2.659, 12.538], [5.08, 1.998, 7.544], [6.683, 7.676, 12.962], [9.094, 4.74, 23.258], [5.532, 10.302, 21.102], [9.143, 9.118, 17.141], [3.842, 2.153, 24.363], [7.342, 2.154, 24.365], [4.656, 6.844, 16.648], [5.591, 6.102, 24.738], [2.063, 8.957, 19.516], [2.091, 10.308, 21.142], [3.96, 2.629, 19.132], [8.942, 7.531, 20.524], [9.212, 9.11, 19.303], [0.338, 8.876, 22.982], [9.095, 3.298, 24.787], [3.842, 8.875, 22.979], [5.684, 3.964, 17.297], [2.0, 2.683, 17.505], [3.846, 6.154, 22.78], [5.59, 2.297, 20.989], [0.428, 7.724, 19.049], [7.336, 8.874, 22.98], [9.087, 9.988, 23.265], [7.34, 6.156, 22.78], [9.088, 0.854, 24.738], [2.12, 5.029, 21.035], [0.35, 6.299, 20.583], [5.59, 9.992, 23.268], [7.347, 3.625, 22.972], [2.091, 3.295, 24.781], [0.307, 1.143, 20.671], [5.247, 9.517, 17.311], [5.634, 3.75, 19.463], [9.102, 5.035, 21.115], [0.342, 6.156, 22.778], [5.595, 4.742, 23.256], [5.591, 0.857, 24.744], [0.339, 7.399, 24.368], [9.136, 10.242, 21.1], [3.841, 7.4, 24.368], [3.975, 5.127, 19.208], [9.086, 8.544, 24.792], [5.6, 5.022, 21.155], [8.936, 3.749, 19.379], [6.784, 7.674, 18.405], [7.311, 6.352, 20.708], [0.34, 2.152, 24.362], [2.09, 6.1, 24.734], [3.844, 3.624, 22.97], [2.09, 0.853, 24.735], [0.338, 0.905, 22.779], [3.752, 10.173, 14.995], [7.321, 1.126, 20.664], [7.337, 7.399, 24.369], [7.337, 5.052, 19.223], [2.332, 3.936, 19.189], [2.09, 9.987, 23.263], [5.502, 9.083, 19.435], [3.859, 6.465, 20.698], [1.924, 2.354, 20.532], [7.266, 2.49, 19.159], [10.129, 2.193, 18.517], [2.03, 7.516, 20.975], [3.848, 0.905, 22.781], [2.09, 8.543, 24.791], [3.802, 1.288, 20.683], [9.134, 2.304, 20.852], [7.338, 0.905, 22.781], [0.342, 3.625, 22.968], [5.587, 8.546, 24.797], [2.094, 4.739, 23.256], [9.091, 6.102, 24.736], [5.593, 3.3, 24.783], [0.384, 10.258, 19.206], [5.644, 1.771, 15.375], [3.581, 5.233, 15.811], [0.326, 4.778, 19.15], [0.474, 0.717, 16.225], [9.725, 9.911, 15.571], [5.714, 7.579, 20.84], [3.771, 10.417, 19.187], [2.371, 9.148, 17.309], [3.647, 0.021, 16.968], [0.296, 2.616, 16.795], [5.515, 3.044, 11.896], [1.13, 7.127, 16.303], [10.405, 6.024, 15.272], [4.813, 0.962, 13.977], [8.643, 3.817, 17.183], [0.622, 4.698, 13.068], [3.81, 7.902, 19.262], [7.116, 4.095, 16.112], [6.195, 10.146, 13.595], [6.335, 7.656, 16.552], [2.288, 5.379, 17.206], [7.378, 10.109, 19.269], [2.275, 3.896, 14.915]]}, "structure_after_r2SCAN": {"cell_angstrom": [10.5, 10.5, 30.0], "elements": "O O Si O O O O O O Si Si O Si Si Si O O O Si O O O Si O O O Si Si O O Si O O O Si O Si O O Si O O O O O Si O Si O Si Si O O Si Si Si O O O O O Si O O O O Si Si O O O O Hf O O Hf Hf O O Hf O O O Hf O O O O O O O O O Hf O O O Hf Hf O O Hf O Hf O O Hf O Hf O Hf O O O Hf O Hf Hf O O O O O Hf Hf O Hf Hf Hf Hf O O O O O O Hf O O O O Hf O O O O Te O O Te O O O Te Te O Te O Te O O O Te O Te O O O", "tags": "011110111000001011111011111000010110111000100010011000110110111011010101211221211111222112112222112221111222212121111222221121121111112211222222111111111111111111111111", "positions_angstrom": [[4.499, 5.243, 8.028], [1.785, 2.428, 9.832], [4.757, 4.654, 11.859], [7.064, 9.595, 11.245], [1.859, 8.372, 11.268], [5.368, 9.921, 7.857], [6.014, 5.212, 12.926], [8.872, 0.437, 9.837], [10.308, 6.861, 10.26], [0.792, 3.009, 8.678], [7.914, 2.068, 6.404], [8.447, 5.785, 8.537], [2.76, 0.124, 5.663], [0.438, 2.083, 5.893], [8.728, 6.761, 9.78], [2.792, 8.955, 5.25], [0.487, 8.85, 15.097], [8.337, 8.303, 9.381], [10.138, 5.95, 13.64], [7.868, 6.287, 11.064], [9.742, 9.13, 11.436], [0.823, 3.657, 5.509], [3.048, 9.469, 11.125], [6.237, 3.815, 9.455], [2.442, 6.915, 14.976], [5.986, 1.236, 9.854], [1.594, 1.797, 11.325], [3.788, 9.513, 8.051], [1.086, 4.467, 7.959], [6.609, 2.054, 5.399], [2.963, 7.455, 6.081], [5.213, 5.871, 10.706], [4.731, 3.863, 5.773], [7.93, 2.5, 11.121], [4.887, 4.783, 9.511], [4.02, 1.155, 5.245], [2.085, 4.133, 13.303], [0.163, 7.257, 12.883], [4.429, 9.11, 11.95], [8.201, 5.135, 7.08], [9.337, 1.757, 5.65], [6.716, 5.608, 6.511], [10.479, 1.614, 11.532], [8.079, 3.522, 7.108], [2.84, 0.066, 7.283], [6.01, 0.874, 8.273], [3.797, 4.053, 10.448], [5.057, 2.26, 5.931], [9.622, 5.495, 6.31], [9.271, 1.886, 10.465], [6.391, 2.654, 10.591], [3.342, 8.028, 7.558], [1.396, 0.926, 5.203], [5.08, 5.308, 6.498], [0.317, 7.904, 11.422], [7.216, 6.215, 12.552], [7.493, 1.018, 7.594], [2.419, 0.411, 11.55], [7.208, 6.236, 16.075], [1.676, 6.366, 6.098], [3.443, 4.931, 12.85], [6.024, 9.092, 12.377], [9.822, 2.97, 9.392], [4.261, 6.503, 5.7], [3.482, 9.592, 9.606], [8.535, 5.77, 13.462], [0.707, 5.04, 6.447], [8.484, 9.506, 10.465], [0.707, 1.94, 7.475], [2.106, 2.7, 12.566], [5.08, 1.998, 7.544], [6.629, 7.704, 12.957], [9.041, 5.001, 23.261], [5.47, 10.545, 21.089], [9.094, 9.355, 17.15], [3.789, 2.414, 24.366], [7.289, 2.415, 24.368], [4.574, 7.111, 16.536], [5.538, 6.363, 24.741], [2.006, 9.192, 19.513], [2.045, 10.553, 21.14], [3.908, 2.859, 19.131], [8.875, 7.777, 20.518], [9.164, 9.35, 19.303], [0.285, 9.137, 22.985], [9.042, 3.559, 24.79], [3.789, 9.137, 22.982], [5.662, 4.187, 17.301], [1.914, 2.904, 17.52], [3.793, 6.415, 22.783], [5.544, 2.54, 20.984], [0.366, 7.959, 19.052], [7.283, 9.136, 22.983], [9.034, 10.249, 23.268], [7.287, 6.417, 22.783], [9.034, 1.115, 24.74], [2.07, 5.273, 21.032], [0.293, 6.54, 20.58], [5.537, 10.253, 23.271], [7.294, 3.886, 22.974], [2.038, 3.556, 24.784], [0.255, 1.386, 20.679], [5.174, 9.748, 17.283], [5.584, 3.984, 19.463], [9.054, 5.285, 21.115], [0.289, 6.417, 22.781], [5.542, 5.003, 23.259], [5.538, 1.118, 24.747], [0.286, 7.66, 24.371], [9.084, 10.491, 21.1], [3.788, 7.661, 24.371], [3.922, 5.365, 19.206], [9.033, 8.805, 24.795], [5.544, 5.272, 21.156], [8.885, 3.996, 19.379], [6.688, 7.898, 18.344], [7.256, 6.592, 20.72], [0.287, 2.414, 24.365], [2.037, 6.361, 24.737], [3.791, 3.885, 22.973], [2.037, 1.114, 24.738], [0.285, 1.166, 22.782], [3.668, 10.265, 14.989], [7.274, 1.365, 20.66], [7.284, 7.661, 24.372], [7.283, 5.288, 19.237], [2.283, 4.166, 19.193], [2.037, 10.248, 23.266], [5.445, 9.322, 19.413], [3.808, 6.702, 20.695], [1.868, 2.593, 20.53], [7.226, 2.724, 19.155], [10.042, 2.414, 18.487], [1.973, 7.758, 20.972], [3.795, 1.166, 22.784], [2.037, 8.804, 24.794], [3.753, 1.518, 20.676], [9.09, 2.553, 20.854], [7.285, 1.167, 22.784], [0.289, 3.886, 22.971], [5.534, 8.808, 24.8], [2.041, 5.0, 23.259], [9.038, 6.363, 24.739], [5.54, 3.561, 24.786], [0.329, 10.501, 19.209], [5.5, 1.901, 15.271], [3.533, 5.457, 15.74], [0.282, 5.013, 19.15], [0.41, 0.923, 16.197], [9.684, 10.101, 15.574], [5.671, 7.83, 20.818], [3.716, 10.651, 19.167], [2.297, 9.362, 17.308], [3.561, 0.214, 16.929], [0.235, 2.824, 16.79], [5.498, 3.061, 11.887], [1.056, 7.266, 16.268], [10.363, 6.124, 15.268], [4.716, 1.004, 13.916], [8.617, 4.138, 17.203], [0.579, 4.744, 13.074], [3.754, 8.136, 19.265], [7.092, 4.33, 16.131], [6.108, 10.176, 13.616], [6.257, 7.904, 16.501], [2.278, 5.575, 17.156], [7.323, 10.338, 19.27], [2.268, 4.039, 14.916]]}, "run_times": ["melt and quench of 2 cells with the learned potential PET-MAD, 64 runs (168 atoms): 2,813 to 6,024 s each on 4 vCPUs (AMD EPYC, Intel Xeon).", "r²SCAN relaxation, 128 runs (168 atoms): 122 to 810 s each on 16 vCPUs (AMD EPYC, Intel Xeon).", "HSE06 single point, 4 runs (168 atoms): 427 to 714 s each on 16 vCPUs (AMD EPYC, Intel Xeon)."]}